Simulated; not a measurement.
{"formula": "SrNi2Sb2", "space_group": "P4/nmm", "property": "Bader charges", "method": {"name": "r²SCAN, with Bader's analysis of the density", "program": "our DFT code", "known_error": "In our tests on over 100 crystals, our DFT code's and VASP's mean charges of an element differed by 0.01 e in the median, and by about 0.3 e at most, in perchlorates, where our DFT code's match a calculation with all the electrons."}, "notes": ["Sites are numbered by element in the order of the structure's list, and are given only where an element's atoms differ by 0.05 e or more.", "A Bader charge is not an oxidation state: in a salt it's usually smaller, and in an alloy it also counts how the atoms share the space.", "Our own script averages the atoms' charges, and gives any maximum of the density on a bond between two like atoms of a non-metal or metalloid to those atoms.", "Electrons between the atoms, as in an electride, count as an atom's unless the density has a maximum there.", "The values leave out spin–orbit coupling."], "values": {"mean_charges_e": {"Sr": 1.39, "Ni": -0.34, "Sb": -0.35}, "charges_of_unlike_sites_e": {"Ni1": -0.27, "Ni2": -0.42, "Sb1": -0.2, "Sb2": -0.5}, "mean_basin_volumes_Å3": {"Sr": 18.4, "Ni": 16.2, "Sb": 26.2}}, "structure": {"origin_choice": 2, "cell": {"a": 4.498, "c": 10.205}, "sites": [["Sr", "2c", 0.25, 0.25, 0.2417], ["Ni", "2a", 0.75, 0.25, 0], ["Ni", "2c", 0.25, 0.25, 0.6227], ["Sb", "2b", 0.75, 0.25, 0.5], ["Sb", "2c", 0.25, 0.25, 0.8755]], "relaxed_in": "r²SCAN", "starting_structure": "a calculated one from the Open Quantum Materials Database"}, "ground_state": {"method": "r²SCAN", "program": "our DFT code", "energy_above_hull_meV_per_atom": 6, "magnetic_order": "none"}, "notes_on_the_results": {"notes": ["The remaining notes are on the crystal's structure and ground state.", "The crystal lies 6 meV per atom above another structure of this formula, one from our own calculations in space group C2/m."]}, "run_times": {"this_property": ["Our DFT code, r²SCAN single point with Bader charges (10 atoms, 432 k-points): 39 s on 4 vCPUs (AMD EPYC)."]}}